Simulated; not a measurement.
{"material": "AlN with Sr on 8.33% of the cation sites and Ge on 8.33% of the cation sites, stress-free", "wanted": "its permittivity, stiffness and piezoelectric constants", "series": ["AlN with 4 X on cation sites and 4 Ge on cation sites, in a cell of 48 formula units, stress-free: the element X changes", "AlN with 4 Sr on cation sites and 4 X on cation sites, in a cell of 48 formula units, stress-free: the element X changes", "AlN with n Sr on cation sites and n Ge on cation sites, in a cell of 48 formula units, stress-free: the number n changes"], "method": "Plane-wave PAW DFT in our DFT code, at 0 K, in a neutral periodic cell of 48 formula units, Al40Sr4Ge4N48, with a smooth cutoff centred at 570 eV (510 in HSE06). Structures were searched with the learned potential PET-MAD, and relaxed on the forces of r²SCAN+rVV10. The cations are in one fixed quasi-random arrangement. The cell's a and c are relaxed, and it keeps its hexagonal shape. Values in r²SCAN, PBEsol, LDA and HSE06 are each relaxed again in that functional, on its own lattice. Gaps are between the last filled and the first empty level on four k-points that include Γ, after a search for lower electronic states. Optical permittivities and Born charges are by perturbation theory, on k-points that our DFT code refines. The ions' harmonic response, the stiffness and the Berry phases are by finite differences on the k-point (¼, ¼, ¼), and in HSE06 on those four points.", "definitions": "Permittivities are relative and at fixed strain, stiffnesses are at fixed field, and piezoelectric constants are the proper ones. All are those of one domain, with no part from moving walls, hopping defects or a change of phase. Axis 3 is c, from a cation to the anion that it bonds along c, and the tensors are averaged about it. d33f = e33/C33 and e31f = e31 − e33·C13/C33 are a clamped film's, kt² = e33²/(e33² + ε₀·ε33·C33), and the sound speed is the longitudinal one at open circuit. The effective polar frequency is that at which one vibration with all the Born charges' strength would give the ions' part of the permittivity. The shifts are means along axis 3, for a field or a strain along it, and linearity is tested only there. Coordinations are Hoppe's effective ones.", "known_errors": ["Mean errors of r²SCAN+rVV10 against measurements at room temperature, with marks that were set beforehand: undoped wurtzites' stiffness, 5% on 15 values (mark 10%); undoped wurtzites' piezoelectric constants, 17% on 6 values (mark 20%); undoped wurtzites' static permittivity, 8% on 5 values (mark 15%); AlScN's stiffness, 5% on 14 values (mark 10%) and 8% on 6 changes with doping (mark 50%); AlScN's piezoelectric constants e, 10% on 11 values (mark 20%) and 22% on 2 changes with doping (mark 50%); AlScN's piezoelectric constants d, 13% on 7 values (mark 30%); d33 in wurtzite alloys other than AlScN, 57% on 4 values (mark 30%), which misses; their gain in d33, 37% on 6 changes with doping (mark 50%); AlN alloys' coupling, 36% on 7 values (mark 30%) and 65% on 2 changes with doping (mark 50%), which misses; AlN alloys' sound speed, 6% on 5 values (mark 7%) and 20% on 3 changes with doping (mark 50%); AlN alloys' static permittivity, 19% on 8 values (mark 20%); wurtzites' optical permittivity, 12% on 11 values (mark 10%) and 37% on 5 changes with doping (mark 50%), which misses.", "For AlN and its alloys alone, the sizes were off by these amounts: static permittivity −35 to +15% (9 values); constants e −13 to +24% (14 values); constants d −22 to +28% (9 values); coupling −4 to +94% (7 values); stiffness −16 to +14% (19 values); optical permittivity −6 to −3% (3 values).", "Most alloys' measured values are films' or resonators', and laboratories differ by up to about half, so that error may not all be the method's. Strained films, GaN's piezoelectric constants and hosts other than AlN, GaN and ZnO weren't checked against measurements.", "Against denser k-meshes, in three alloys, the semilocal permittivities, stiffnesses and e33 moved by 0.2% at most, and the shears' e by under 2%.", "In 8 polar cells VASP, along our DFT code's patterns of shifts, differed on average by 12.6% in the ions' part of ε33, 1.2% in e33 and 0.3% in C33.", "In 12 nitride alloys, the standard deviation between two or three quasi-random arrangements was 0 to 8% in e33, 1 to 12% in d33f and 0 to 5% in ε33."], "phases": {"wurtzite": {"static_permittivity_33": {"r²SCAN+rVV10": 11.15, "r²SCAN": 11.24, "PBEsol": 11.79, "LDA": 11.5, "HSE06": 11.0}, "static_permittivity_11": {"r²SCAN+rVV10": 8.74, "r²SCAN": 8.77, "PBEsol": 9.33, "LDA": 9.11, "HSE06": 8.63}, "optical_permittivity_33": {"r²SCAN+rVV10": 4.71, "r²SCAN": 4.69, "PBEsol": 5.16, "LDA": 5.06, "HSE06": 4.57}, "optical_permittivity_11": {"r²SCAN+rVV10": 4.56, "r²SCAN": 4.54, "PBEsol": 4.98, "LDA": 4.89, "HSE06": 4.43}, "e33_C_per_m2": {"r²SCAN+rVV10": 1.32, "r²SCAN": 1.28, "PBEsol": 1.39, "LDA": 1.46, "HSE06": 1.32}, "e31_C_per_m2": {"r²SCAN+rVV10": -0.44, "r²SCAN": -0.42, "PBEsol": -0.47, "LDA": -0.49, "HSE06": -0.45}, "e15_C_per_m2": {"r²SCAN+rVV10": -0.4, "r²SCAN": -0.38, "PBEsol": -0.42, "LDA": -0.45, "HSE06": -0.4}, "d33_pm_per_V": {"r²SCAN+rVV10": 5.4, "r²SCAN": 5.2, "PBEsol": 6.3, "LDA": 6.3, "HSE06": 5.5}, "d31_pm_per_V": {"r²SCAN+rVV10": -2.2, "r²SCAN": -2.1, "PBEsol": -2.6, "LDA": -2.6, "HSE06": -2.3}, "d15_pm_per_V": {"r²SCAN+rVV10": -4.2, "r²SCAN": -3.9, "PBEsol": -4.7, "LDA": -4.8, "HSE06": -4.0}, "d33f_pm_per_V": {"r²SCAN+rVV10": 3.98, "r²SCAN": 3.87, "PBEsol": 4.54, "LDA": 4.51, "HSE06": 4.0}, "e31f_C_per_m2": {"r²SCAN+rVV10": -0.86, "r²SCAN": -0.83, "PBEsol": -0.94, "LDA": -0.99, "HSE06": -0.88}, "thickness_coupling_kt2_percent": {"r²SCAN+rVV10": 5.1, "r²SCAN": 4.7, "PBEsol": 5.7, "LDA": 6.1, "HSE06": 5.1}, "C33_GPa": {"r²SCAN+rVV10": 331, "r²SCAN": 329, "PBEsol": 307, "LDA": 323, "HSE06": 329}, "C11_GPa": {"r²SCAN+rVV10": 332, "r²SCAN": 331, "PBEsol": 310, "LDA": 325, "HSE06": 333}, "C12_GPa": {"r²SCAN+rVV10": 127, "r²SCAN": 124, "PBEsol": 122, "LDA": 130, "HSE06": 127}, "C13_GPa": {"r²SCAN+rVV10": 106, "r²SCAN": 104, "PBEsol": 104, "LDA": 111, "HSE06": 107}, "C44_GPa": {"r²SCAN+rVV10": 97, "r²SCAN": 98, "PBEsol": 89, "LDA": 92, "HSE06": 99}, "sound_speed_along_c_km_per_s": {"r²SCAN+rVV10": 9.68, "r²SCAN": 9.65, "PBEsol": 9.37, "LDA": 9.52, "HSE06": 9.65}, "gap_eV": {"r²SCAN+rVV10": 2.73, "r²SCAN": 2.72, "PBEsol": 2.18, "LDA": 2.35, "HSE06": 3.61}, "lattice_constants_A": {"r²SCAN+rVV10": [3.171, 5.1], "r²SCAN": [3.176, 5.108], "PBEsol": [3.179, 5.106], "LDA": [3.153, 5.065], "HSE06": [3.172, 5.095]}, "what_explains_them_in_r²SCAN+rVV10": {"c_over_a": 1.608, "mean_u": 0.3812, "least_and_most_buckling_of_a_column_A": [0.31, 0.72], "volume_per_cation_site_A3": 22.2, "density_g_per_cm3": 3.728, "by_element": {"Al": {"coordination": 3.9, "bond_A": 1.9, "bader_charge_e": 2.49, "born_charge_11_33_e": [2.56, 2.7], "shift_against_N_pm_per_MV_per_cm": 0.29, "shift_against_N_pm_per_percent_of_strain": 0.8}, "Sr": {"coordination": 4.1, "bond_A": 2.35, "bader_charge_e": 1.41, "born_charge_11_33_e": [2.3, 2.35], "shift_against_N_pm_per_MV_per_cm": 0.01, "shift_against_N_pm_per_percent_of_strain": 1.84}, "Ge": {"coordination": 3.9, "bond_A": 1.891, "bader_charge_e": 2.05, "born_charge_11_33_e": [3.05, 3.37], "shift_against_N_pm_per_MV_per_cm": 0.31, "shift_against_N_pm_per_percent_of_strain": 1.03}, "N": {"coordination": 3.7, "bond_A": 1.901, "bader_charge_e": -2.36, "born_charge_11_33_e": [-2.58, -2.72]}}, "largest_shear_stress_that_the_held_shape_leaves_GPa": 0.6, "effective_polar_frequency_11_33_per_cm": [608, 517], "ions'_part_of_the_permittivity_33": {"linear": 6.44, "between fields of ±1 MV/cm": 6.46}, "with_the_ions_clamped": {"e33_C_per_m2": -0.47, "C33_GPa": 434}, "ions'_part_of_e33_C_per_m2": {"linear": 1.79, "between strains of ±0.5%": 1.79}}}}, "changes": {"from": "AlN, stress-free", "the wurtzite phase's static permittivity along c": {"r²SCAN+rVV10": 2.0, "r²SCAN": 2.07, "PBEsol": 2.0, "LDA": 1.97, "HSE06": 1.85, "methods_agree_on_the_sign": "yes"}, "the wurtzite phase's e33, in C/m²": {"r²SCAN+rVV10": -0.19, "r²SCAN": -0.18, "PBEsol": -0.2, "LDA": -0.18, "HSE06": -0.21, "methods_agree_on_the_sign": "yes"}, "the wurtzite phase's d33 with its plane clamped, in pm/V": {"r²SCAN+rVV10": 0.06, "r²SCAN": 0.06, "PBEsol": 0.06, "LDA": 0.08, "HSE06": -0.02, "methods_agree_on_the_sign": "too close to tell"}, "the wurtzite phase's thickness coupling kt², in %": {"r²SCAN+rVV10": -1.7, "r²SCAN": -1.7, "PBEsol": -1.9, "LDA": -1.8, "HSE06": -2.0, "methods_agree_on_the_sign": "yes"}, "the wurtzite phase's C33, in GPa": {"r²SCAN+rVV10": -53, "r²SCAN": -55, "PBEsol": -47, "LDA": -48, "HSE06": -52, "methods_agree_on_the_sign": "yes"}}, "r²SCAN+rVV10_structure_of_the_wurtzite_phase": {"cell_A": [[9.513, 0.0, 0.0], [0.0, 10.984, 0.0], [0.0, 0.0, 10.2]], "fractional_positions": {"Al": "0.0011 0.9972 0.9985; 0.1638 0.2486 0.9956; 0.0000 0.1654 0.2463; 0.1600 0.4094 0.2524; 0.9969 0.9988 0.4987; 0.1634 0.2544 0.4980; 0.9955 0.1668 0.7468; 0.1618 0.4089 0.7435; 0.0049 0.5000 0.9933; 0.1639 0.7493 0.0092; 0.9977 0.6647 0.2546; 0.1620 0.9198 0.2461; 0.9972 0.5024 0.5051; 0.1499 0.7540 0.4969; 0.9979 0.6691 0.7481; 0.1542 0.9175 0.7597; 0.3314 0.9930 0.9847; 0.4999 0.2557 0.0110; 0.3306 0.1693 0.2422; 0.5007 0.4137 0.2321; 0.4957 0.2520 0.4901; 0.3314 0.1588 0.7569; 0.3251 0.4985 0.0214; 0.4995 0.7415 0.0071; 0.5048 0.9214 0.2550; 0.5126 0.7515 0.4985; 0.5039 0.9122 0.7559; 0.8301 0.2613 0.9878; 0.6667 0.1644 0.2598; 0.6699 0.9970 0.5014; 0.8348 0.2474 0.4996; 0.6638 0.1679 0.7356; 0.8385 0.4213 0.7464; 0.6729 0.5045 0.0064; 0.8402 0.7469 0.9921; 0.8349 0.9204 0.2600; 0.6713 0.5013 0.4983; 0.8367 0.7516 0.5049; 0.6779 0.6713 0.7450; 0.8423 0.9139 0.7449", "Sr": "0.3305 0.0087 0.5090; 0.5080 0.4034 0.7678; 0.3317 0.6708 0.7579; 0.6715 0.0115 0.9891", "Ge": "0.3291 0.6657 0.2483; 0.3290 0.4931 0.4903; 0.8395 0.4145 0.2514; 0.6748 0.6695 0.2557", "N": "0.9947 0.0021 0.1862; 0.1605 0.2507 0.1818; 0.9991 0.1674 0.4352; 0.1543 0.4199 0.4351; 0.9998 0.0066 0.6862; 0.1632 0.2429 0.6892; 0.9936 0.1671 0.9375; 0.1704 0.4155 0.9375; 0.9989 0.4987 0.1874; 0.1622 0.7474 0.1975; 0.9924 0.6605 0.4379; 0.1357 0.9049 0.4226; 0.0029 0.5003 0.6910; 0.1348 0.7676 0.6765; 0.0065 0.6621 0.9405; 0.1618 0.9116 0.9507; 0.3341 0.9982 0.1908; 0.5057 0.2436 0.1947; 0.3261 0.2057 0.4173; 0.5048 0.4236 0.4317; 0.3277 0.9915 0.7402; 0.4896 0.2120 0.6655; 0.3359 0.1717 0.9467; 0.4983 0.4265 0.0069; 0.3226 0.4981 0.2095; 0.5056 0.7438 0.1978; 0.3320 0.6666 0.4391; 0.5247 0.9033 0.4321; 0.3106 0.4796 0.6621; 0.5333 0.7614 0.6753; 0.3288 0.6611 0.9918; 0.4797 0.8913 0.9379; 0.6720 0.0016 0.2181; 0.8310 0.2543 0.1856; 0.6692 0.1692 0.4437; 0.8359 0.4142 0.4352; 0.6733 0.9993 0.6979; 0.8344 0.2556 0.6846; 0.6584 0.2158 0.9143; 0.8371 0.4261 0.9383; 0.6797 0.5049 0.1969; 0.8340 0.7506 0.1892; 0.6747 0.6640 0.4356; 0.8346 0.9147 0.4467; 0.6955 0.5144 0.6760; 0.8383 0.7504 0.6885; 0.6684 0.6647 0.9408; 0.8655 0.8989 0.9254"}}, "run_times": ["one phase's search with PET-MAD, and its r²SCAN+rVV10 relaxations in our DFT code, 2 runs (96 atoms): 115 to 172 s each on 8 vCPUs (AMD EPYC, Intel Xeon).", "r²SCAN+rVV10 relaxations and responses to fields and strains, for 1 phase, in our DFT code (96 atoms): 975 s on 16 vCPUs (Intel Xeon 6975P-C).", "the phases relaxed again in r²SCAN, in our DFT code, with steps from PET-MAD (96 atoms): 75 s on 8 vCPUs (Intel Xeon).", "r²SCAN relaxations and responses to fields and strains, for 1 phase, in our DFT code (96 atoms): 627 s on 16 vCPUs (AMD EPYC).", "the phases relaxed again in PBEsol, in our DFT code, with steps from PET-MAD (96 atoms): 47 s on 8 vCPUs (Intel Xeon).", "PBEsol relaxations and responses to fields and strains, for 1 phase, in our DFT code (96 atoms): 739 s on 16 vCPUs (Intel Xeon 6975P-C).", "the phases relaxed again in LDA, in our DFT code, with steps from PET-MAD (96 atoms): 62 s on 8 vCPUs (Intel Xeon).", "LDA relaxations and responses to fields and strains, for 1 phase, in our DFT code (96 atoms): 342 s on 16 vCPUs (AMD EPYC).", "HSE06 relaxations and responses to fields and strains, for 1 phase, in our DFT code (96 atoms): 4,832 s on 16 vCPUs (AMD EPYC)."]}